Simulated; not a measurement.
{"formula": "CuCoGaF6", "space_group": "P-31c", "property": "phonon spectrum", "method": {"name": "harmonic phonons by finite displacements in r²SCAN+U", "program": "The DFT code for the forces and phonopy 4.13 for the interpolation, with our own scripts for the force constants and sums", "known_error": "In our tests of r²SCAN on magnetic insulators, mostly with a U, the highest optical frequency at Γ, without any longitudinal shift, was typically 1% from the measured one and at worst 35% (17 crystals), and the entropy, which lacks the spins' part, up to 22% too low (4)."}, "notes": ["The force constants are from frozen waves at 4 distinct wavevectors, on a superlattice that is at least 10 Å across. The softest waves were calculated again with more k-points.", "The sums over the modes are given whether or not the crystal survives to each temperature, and leave out anharmonicity, thermal expansion and the spins' part.", "An instability between the calculated wavevectors could be missed, as could a weak one to a uniform strain.", "The Debye temperature is that of a Debye spectrum with the same mean frequency, and can lie far from the usual one, which rests on the sound waves.", "The dispersion's lines are in the reciprocal axes of the conventional cell, and run from Γ up to the wave that doubles the primitive cell. A point with * is interpolated, which is least sure for the lowest branches, and can make a real mode imaginary. Without the LO–TO splitting, its longitudinal modes may be too low at ζ = 0, and any interpolated point is less sure.", "The remaining notes are on the crystal's structure and ground state.", "In our tests on five chlorides and bromides, the gap in r²SCAN with a U was up to 1.5 eV too narrow. We have tested no fluoride, whose gap may be several eV too narrow.", "r²SCAN+U can choose the wrong magnetic order, or give one to a crystal that really has none."], "caution": "Some of these results are doubtful; see the notes after them.", "structure": {"cell": {"a": 5.223, "c": 9.13}, "sites": [["Cu", "2b", 0, 0, 0], ["Co", "2c", "1/3", "2/3", 0.25], ["Ga", "2d", "2/3", "1/3", 0.25], ["F", "12i", 0.0212, 0.3667, 0.637]], "relaxed_in": "r²SCAN+U (U = 2.3 eV on Co)", "starting_structure": "a calculated one from the Alexandria database"}, "values": {"has_imaginary_modes": null, "highest_frequency_cm-1": 508, "optical_frequencies_at_gamma_cm-1": [5, 5, 82, 92, 92, 93, 105, 112, 112, 117, 119, 128, 128, 157, 157, 196, 214, 216, 216, 232, 232, 232, 250, 260, 260, 264, 264, 275, 275, 295, 295, 336, 336, 347, 359, 359, 366, 366, 373, 373, 377, 410, 411, 439, 461, 461, 478, 478, 493, 497, 498], "frequencies_at_zone_boundary_cm-1": {"A": [11, 11, 11, 11, 62, 62, 103, 103, 103, 103, 111, 111, 117, 117, 140, 140, 140, 140, 203, 203, 225, 225, 225, 225, 243, 243, 262, 262, 262, 262, 287, 287, 287, 287, 344, 344, 344, 344, 371, 371, 371, 371, 375, 375, 410, 410, 470, 470, 470, 470, 478, 478, 498, 498], "M": [49, 49, 55, 68, 74, 84, 85, 85, 96, 97, 99, 127, 138, 143, 145, 163, 165, 166, 174, 191, 194, 196, 200, 202, 224, 225, 245, 258, 260, 261, 304, 304, 313, 320, 324, 340, 351, 358, 361, 366, 393, 394, 394, 398, 417, 424, 427, 444, 478, 480, 489, 494, 500, 508], "L": [55, 55, 61, 61, 78, 78, 86, 86, 94, 94, 112, 112, 138, 138, 158, 158, 166, 166, 178, 178, 196, 196, 203, 203, 222, 222, 251, 251, 261, 261, 304, 304, 319, 319, 330, 330, 354, 354, 367, 367, 377, 377, 415, 415, 419, 419, 434, 434, 473, 473, 498, 498, 501, 501]}, "dispersion_cm-1": {"(ζ, 0, 0)": {"ζ = 0": [0, 0, 0, 5, 5, 82, 92, 92, 93, 105, 112, 112, 117, 119, 128, 128, 157, 157, 196, 214, 216, 216, 232, 232, 232, 250, 260, 260, 264, 264, 275, 275, 295, 295, 336, 336, 347, 359, 359, 366, 366, 373, 373, 377, 410, 411, 439, 461, 461, 478, 478, 493, 497, 498], "ζ = 1/4*": [22, 43, 48, 63, 74, 82, 87, 92, 95, 101, 108, 111, 116, 124, 134, 138, 161, 161, 176, 201, 208, 217, 220, 229, 232, 235, 245, 250, 252, 257, 300, 301, 305, 309, 334, 341, 345, 349, 359, 368, 379, 380, 384, 393, 416, 416, 433, 467, 471, 473, 481, 482, 500, 503], "ζ = 1/2": [49, 49, 55, 68, 74, 84, 85, 85, 96, 97, 99, 127, 138, 143, 145, 163, 165, 166, 174, 191, 194, 196, 200, 202, 224, 225, 245, 258, 260, 261, 304, 304, 313, 320, 324, 340, 351, 358, 361, 366, 393, 394, 394, 398, 417, 424, 427, 444, 478, 480, 489, 494, 500, 508]}, "(ζ, ζ, 0)": {"ζ = 0": [0, 0, 0, 5, 5, 82, 92, 92, 93, 105, 112, 112, 117, 119, 128, 128, 157, 157, 196, 214, 216, 216, 232, 232, 232, 250, 260, 260, 264, 264, 275, 275, 295, 295, 336, 336, 347, 359, 359, 366, 366, 373, 373, 377, 410, 411, 439, 461, 461, 478, 478, 493, 497, 498], "ζ = 1/3*": [63, 63, 71, 71, 85, 87, 91, 91, 104, 108, 108, 118, 122, 133, 133, 151, 156, 156, 178, 178, 212, 212, 216, 218, 218, 219, 238, 238, 253, 262, 304, 304, 309, 310, 327, 327, 368, 368, 375, 375, 390, 390, 393, 399, 417, 417, 433, 433, 486, 487, 487, 500, 500, 503], "ζ = 1/2": [49, 49, 55, 68, 74, 84, 85, 85, 96, 97, 99, 127, 138, 143, 145, 163, 165, 166, 174, 191, 194, 196, 200, 202, 224, 225, 245, 258, 260, 261, 304, 304, 313, 320, 324, 340, 351, 358, 361, 366, 393, 394, 394, 398, 417, 424, 427, 444, 478, 480, 489, 494, 500, 508]}, "(0, 0, ζ)": {"ζ = 0": [0, 0, 0, 5, 5, 82, 92, 92, 93, 105, 112, 112, 117, 119, 128, 128, 157, 157, 196, 214, 216, 216, 232, 232, 232, 250, 260, 260, 264, 264, 275, 275, 295, 295, 336, 336, 347, 359, 359, 366, 366, 373, 373, 377, 410, 411, 439, 461, 461, 478, 478, 493, 497, 498], "ζ = 1/4*": [5, 5, 10, 10, 34, 83, 95, 95, 98, 106, 110, 110, 117, 120, 131, 131, 151, 151, 198, 210, 219, 219, 230, 230, 236, 248, 260, 260, 263, 263, 279, 279, 293, 293, 338, 338, 353, 353, 360, 369, 369, 373, 373, 377, 410, 410, 451, 464, 464, 475, 475, 492, 497, 499], "ζ = 1/2": [11, 11, 11, 11, 62, 62, 103, 103, 103, 103, 111, 111, 117, 117, 140, 140, 140, 140, 203, 203, 225, 225, 225, 225, 243, 243, 262, 262, 262, 262, 287, 287, 287, 287, 344, 344, 344, 344, 371, 371, 371, 371, 375, 375, 410, 410, 470, 470, 470, 470, 478, 478, 498, 498]}}, "density_of_states": {"bin_width_cm-1": 40, "percent_of_modes": [1, 8, 14, 8, 7, 10, 8, 7, 7, 11, 6, 5, 8]}, "mean_frequency_cm-1": 260, "mean_frequency_by_element_cm-1": {"Cu": 99, "Co": 210, "Ga": 248, "F": 298}, "debye_temperature_of_the_mean_frequency_K": 499, "widest_gap_cm-1": 9, "branch_groups": [{"branches": 30, "range_cm-1": [0, 266], "kinetic_energy_percent": {"F": 53, "Cu": 20, "Co": 14, "Ga": 12}}, {"branches": 24, "range_cm-1": [275, 508], "kinetic_energy_percent": {"F": 83}}], "zero_point_energy_meV_per_atom": 48.4, "vibrational_free_energy_meV_per_atom": {"50 K": 48, "100 K": 45, "200 K": 32, "298 K": 9, "600 K": -100, "1000 K": -302}, "vibrational_entropy_J_per_K_mol_atoms": {"50 K": 2.7, "100 K": 7.9, "200 K": 18.1, "298 K": 26.0, "600 K": 42.0, "1000 K": 54.5}, "isochoric_heat_capacity_J_per_K_mol_atoms": {"50 K": 4.8, "100 K": 10.8, "200 K": 18.3, "298 K": 21.4, "600 K": 23.9, "1000 K": 24.6}, "isochoric_specific_heat_at_298_K_J_per_g_K": 0.628, "mean_on_site_force_constant_N_per_m": {"Cu": 42, "Co": 203, "Ga": 349, "F": 118}, "rms_displacement_along_one_axis_at_298_K_Å": null, "rms_displacement_along_one_axis_at_0_K_Å": null, "rms_displacement_by_axis_at_298_K_Å": null}, "ground_state": {"method": "r²SCAN+U", "program": "dft", "energy_above_hull_meV_per_atom": 122, "magnetic_order": "antiferromagnetic", "kind_of_order_is_decided_in_this_method": false}, "notes_on_the_results": {"notes": ["With so small a gap the electrons are smeared by 0.15 eV, as a metal's are, which can put some of them across it.", "The band gap in r²SCAN+U is too small for Born charges, so the LO–TO splitting is left out near Γ, and the top of each band of modes may be too low. So may the highest frequency, and any gap between the bands may be too wide or not be real.", "The mode of 5 cm⁻¹ at Γ is within the calculation's noise of zero, and so might be imaginary.", "The zone's boundary is listed only where a wave doubles the cell. The softest mode there has 42% of its kinetic energy on F, 24% on Ga, 21% on Co and 13% on Cu, and moves the atoms mostly perpendicular to c.", "A mode at Γ or on the zone's boundary is too soft, beside the calculation's noise, to be sure of its frequency or that it's real, so the displacements are unsettled and may be far off, and the sums at 50 to 200 K are less sure than the rest.", "The forces are those of its calculated antiferromagnetic order at 0 K.", "The remaining notes are on the crystal's structure and ground state.", "The magnetic order is undecided, since the lowest states are too close to rank with confidence."]}, "run_times": {"this_property": ["r²SCAN+U single point, 70 runs (spin-polarised): from 13 s (18 atoms, 192 k-points) to 9.9 min (36 atoms, 216 k-points) on 16 vCPUs, summing to 4.9 h.", "phonopy, phonon spectrum and thermal properties from given force constants (18 atoms): 3 s on 4 vCPUs (AMD EPYC).", "phonopy, phonon density of states from given force constants (18 atoms): 2 s on 4 vCPUs (AMD EPYC).", "phonopy, phonon dispersion from given force constants (18 atoms): 2 s on 4 vCPUs (AMD EPYC).", "Together these used 78 vCPU-hours."]}}